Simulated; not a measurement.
{"formula": "Ba2Mg6In3", "space_group": "P-62m", "property": "relaxed structure and formation energy", "method": {"name": "r²SCAN", "program": "dft", "known_error": "On alloys and other crystals with few anions or none in our tests, it missed measured formation enthalpies by 0.05 eV per atom and volumes by 1.5% on average. Its competing phases and elements may have used any of our builds. Put on one zero, their energies agreed within 0.13 meV per atom in nine of ten, but about one magnetic run in fifty ended in another state."}, "notes": ["A learned potential took the relaxation's first steps, and DFT finished it. No distortion of lower symmetry was looked for, except any that an order of spins or orbitals brings, so the crystal may be unstable against one.", "The hull is built from a list of measured and predicted phases of these elements, in the same method. Most of those were relaxed by a learned potential and then loosely by DFT, which in a few left the potential's cell as it was.", "The states at the Fermi level are averaged over about 0.1 eV.", "A label such as Mg1 counts that element's sites, in the structure's order.", "The formation energy is relative to bcc Ba, hcp Mg and tetragonal In.", "Our list of phases has no other structure of this formula, so none was compared."], "structure": {"cell": {"a": 8.941, "c": 4.846}, "sites": [["Ba", "2c", "1/3", "2/3", 0], ["Mg", "3f", 0.1978, 0, 0], ["Mg", "3g", 0.717, 0, 0.5], ["In", "3g", 0.3751, 0, 0.5]], "relaxed_in": "r²SCAN", "before_relaxation": {"source": "a calculated one from the Alexandria database", "space_group": "P-62m", "cell": {"a": 9.021, "c": 4.782}, "sites": [["Ba", "2c", "1/3", "2/3", 0], ["Mg", "3f", 0.1949, 0, 0], ["Mg", "3g", 0.7184, 0, 0.5], ["In", "3g", 0.3806, 0, 0.5]]}}, "values": {"formation_energy_eV_per_atom": -0.251, "energy_above_hull_meV_per_atom": 64, "cohesive_energy_eV_per_atom": 2.21, "band_gap_eV": 0.0, "states_at_fermi_level_per_eV_per_atom": 0.63, "unenhanced_sommerfeld_coefficient_mJ_per_K2_per_mol_of_atoms": 1.48, "density_g_per_cm3": 3.79, "volume_Å3_per_atom": 30.5, "magnetic_order": "none", "dimensions_of_bonding": 3, "is_polar": false, "nearest_neighbours_Å": {"Mg–In": 2.9, "Ba–In": 3.71}, "neighbours": {"Ba": "6 In at 3.71 Å and 9 Mg (3 at 3.74 and 6 at 4.04 Å)", "Mg1": "2 In at 2.90 Å, 6 Mg (2 at 3.06 and 4 at 3.31 Å) and 2 Ba at 3.74 Å", "Mg2": "3 In (2 at 3.03 and 1 at 3.06 Å), 4 Mg at 3.31 Å and 4 Ba at 4.04 Å", "In": "5 Mg (2 at 2.90, 2 at 3.03 and 1 at 3.06 Å) and 4 Ba at 3.71 Å"}, "lowest_mixture_of_other_formulas": [{"formula": "BaMg2In2", "space_group": "I4/mmm", "share_of_atoms": 0.615, "formation_energy_eV_per_atom": -0.421, "structure_is_from": "the Materials Project"}, {"formula": "Ba2Mg17", "space_group": "R-3m", "share_of_atoms": 0.305, "formation_energy_eV_per_atom": -0.068, "structure_is_from": "the Materials Project"}, {"formula": "BaMgIn", "space_group": "P4/nmm", "share_of_atoms": 0.08, "formation_energy_eV_per_atom": -0.439, "structure_is_from": "Alexandria"}], "energy_above_that_mixture_meV_per_atom": 64}, "notes_on_the_results": {"notes": ["No moments survive from a start with parallel spins."]}, "run_times": {"relaxation_and_ground_state": ["The learned potential PET-MAD, first guess at the structure, which DFT may not use (11 atoms): 14 s on 4 vCPUs (AMD EPYC).", "r²SCAN single point, 4 runs (11 atoms): from 11 s (128 k-points, light settings) to 34 s (128 k-points, spin-polarised, light settings) on 4 vCPUs (AMD EPYC), summing to 97 s.", "r²SCAN relaxation (11 atoms, 200 k-points, 5 steps): 13 s on 16 vCPUs (AMD EPYC).", "r²SCAN single point with band energies (11 atoms, 200 k-points, bands at 88 k-points): 19 s on 16 vCPUs (AMD EPYC).", "Together these used 16 vCPU-minutes."]}}